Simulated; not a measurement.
{"formula": "Mg2Ir5AlB2", "space_group": "P4/mbm", "property": "relaxed structure and formation energy", "method": {"name": "r²SCAN", "program": "our DFT code", "known_error": "On alloys and other crystals with few anions or none in our tests, it missed measured formation enthalpies by 0.05 eV per atom and volumes by 1.5% on average. Its competing phases and elements may have used one too. Put on one zero, their energies agreed within 0.13 meV per atom in nine of ten, but about one magnetic run in fifty ended in another state."}, "notes": ["A learned potential took the relaxation's first steps, and DFT finished it. No distortion of lower symmetry was looked for, except any that an order of spins or orbitals brings, so the crystal may be unstable against one.", "The values with spin–orbit coupling rest on a further run, with no atom moved. All the others leave it out. In our tests on six compounds, our DFT code and VASP differed by 0.01 eV per atom on average in the coupling's effect on the formation energy.", "The hull is built from a list of measured and predicted phases of these elements, in the same method. Most of those were relaxed by a learned potential and then loosely by DFT, which in a few left the potential's cell as it was.", "In our tests the cohesive energies of 22 transition metals missed by 0.4 eV per atom on average, and a compound carries its elements' errors in proportion.", "The states at the Fermi level are averaged over about 0.1 eV.", "A label such as Ir1 counts that element's sites, in the structure's order.", "The formation energy is relative to hcp Mg, fcc Ir, fcc Al and α-rhombohedral B.", "Our list of phases has no other structure of this formula, so none was compared."], "values": {"formation_energy_eV_per_atom": -0.666, "energy_above_hull_meV_per_atom": 0, "cohesive_energy_eV_per_atom": 6.17, "band_gap_eV": 0.0, "states_at_fermi_level_per_eV_per_atom": 0.25, "unenhanced_sommerfeld_coefficient_mJ_per_K2_per_mol_of_atoms": 0.59, "density_g_per_cm3": 13.66, "volume_Å3_per_atom": 12.86, "magnetic_order": "none", "formation_energy_with_spin_orbit_eV_per_atom": -0.644, "band_gap_with_spin_orbit_eV": 0.0, "states_at_fermi_level_with_spin_orbit_per_eV_per_atom": 0.26, "dimensions_of_bonding": 3, "is_polar": false, "nearest_neighbours_Å": {"Ir–B": 2.16, "Ir–Al": 2.57, "Mg–B": 2.62}, "neighbours": {"Mg": "3 B (1 at 2.62 and 2 at 2.88 Å), 10 Ir (2 at 2.76, 4 at 2.80 and 4 at 2.93 Å) and 2 Mg at 2.92 Å", "Ir1": "4 B at 2.22 Å, 4 Mg at 2.76 Å and 6 Ir (4 at 2.77 and 2 at 2.92 Å)", "Ir2": "2 B at 2.16 Å (85° apart), 2 Al at 2.57 Å, 6 Ir at 2.77 to 3.00 Å and 4 Mg (2 at 2.80 and 2 at 2.93 Å)", "Al": "8 Ir at 2.57 Å and 2 Al at 2.92 Å", "B": "6 Ir (4 at 2.16 and 2 at 2.22 Å) and 3 Mg (1 at 2.62 and 2 at 2.88 Å)"}, "shortest_distances_of_other_pairs_Å": {"Mg–Al": 3.46}, "lowest_mixture_of_other_formulas": [{"formula": "Mg6Ir11B6", "space_group": "Pmmm", "share_of_atoms": 0.69, "formation_energy_eV_per_atom": -0.522, "structure_is_by_analogy": true}, {"formula": "MgIr6Al5", "space_group": "Immm", "share_of_atoms": 0.24, "formation_energy_eV_per_atom": -0.994, "structure_is_from": "Alexandria"}, {"formula": "Ir2B", "space_group": "P2_1/m", "share_of_atoms": 0.06, "formation_energy_eV_per_atom": -0.202, "structure_is_from": "our own calculations"}, {"formula": "Ir", "share_of_atoms": 0.01}], "energy_above_that_mixture_meV_per_atom": -55}, "structure": {"cell": {"a": 9.387, "c": 2.919}, "sites": [["Mg", "4g", 0.1766, 0.6766, 0], ["Ir", "2c", 0, 0.5, 0.5], ["Ir", "8j", 0.0712, 0.2141, 0.5], ["Al", "2a", 0, 0, 0], ["B", "4g", 0.3741, 0.8741, 0]], "relaxed_in": "r²SCAN", "before_relaxation": {"source": "a calculated one from the Materials Project", "space_group": "P4/mbm", "cell": {"a": 9.483, "c": 2.927}, "sites": [["Mg", "4g", 0.1763, 0.6763, 0], ["Ir", "2c", 0, 0.5, 0.5], ["Ir", "8j", 0.0713, 0.2136, 0.5], ["Al", "2a", 0, 0, 0], ["B", "4g", 0.3746, 0.8746, 0]]}}, "notes_on_the_results": {"notes": ["The relaxed crystal is itself among the listed phases, one from the Materials Project, and the Materials Project or the COD lists a sample in its space group.", "No lower state came from starting with parallel spins.", "Its electrons could fill whole bands, but these overlap the next by at least 1.83 eV."]}, "run_times": {"relaxation_and_ground_state": ["Our DFT code, r²SCAN single point, 5 runs (20 atoms): from 13 s to 57 s (both of those: 126 k-points, spin-polarised, light settings) on 4 vCPUs, summing to 2.4 min.", "Our DFT code, r²SCAN relaxation (20 atoms, 144 k-points, 5 steps): 24 s on 4 vCPUs (Intel Xeon 6975P-C).", "Our DFT code, r²SCAN relaxation (20 atoms, 352 k-points, 4 steps): 3 s on one H100 GPU.", "Our DFT code, r²SCAN single point with band energies (20 atoms, 162 k-points, bands at 114 k-points): 35 s on 4 vCPUs (Intel Xeon 6975P-C).", "Our DFT code, r²SCAN single point with density of states (20 atoms, 90 k-points, 720-point k-mesh for the density of states): 39 s on 4 vCPUs (Intel Xeon Platinum 8488C).", "Our DFT code, r²SCAN+SOC single point with density of states (20 atoms, 90 k-points, 720-point k-mesh for the density of states): 4 s on one H100 GPU.", "Together these used 16 vCPU-minutes and 7 s of an H100."]}}